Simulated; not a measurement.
{"material": "amorphous SiO₂/largely crystalline HfO₂ with an oxide layer of 50% Mg and 50% Ti", "family": "dipole layers between amorphous silica and largely crystalline hafnia", "design": {"dopant": "Mg", "codopant": "Ti", "share": 50}, "added_cations_1e14_per_cm2": {"Mg": 3.63, "Ti": 3.63}, "method": "Learned potentials made this structure. NEP89 quenched the two films, and PET-MAD relaxed them, and then, with every mass set to 25 u, melted the middle of the stack at 5000 K, held it at 3200 K for 4.5 ps, cooled it to 1400 K in 9 ps and then to 100 K, and relaxed it. r²SCAN at 500 eV (PAW, Γ point, dipole correction) then relaxed it for up to 12 steps, towards 0.12 eV/Å. Atoms tagged 0 stayed where the potentials put them, and those tagged 2 moved as one body. The undoped stacks' and crystalline oxides' values were calculated beforehand in the DFT code, with the same PAW files. A threshold shift is the vacuum step of a blank, which is the same stack with a layer of HfO₂, less this stack's.", "check_against_measurements": "This method missed its check: for six elements, differences between mean shifts were 0.32 V off, where 0.25 was allowed and predicting no change gives 0.44. That supports a large change's direction, and not its size. The other quantities are unchecked. Measured with Ti alone, in other stacks: about +0.25 V for 1 nm of its oxide (Maeng et al., Applied Physics Letters 96, 082905, 2010).", "limits": "There is no silicon channel, gate metal or fixed charge, and the layer was put at the interface by hand. The potentials have no explicit long-range electrostatics. PET-MAD's energies favour large dipoles more than r²SCAN's do, so it probably exaggerates differences between layers. The slab's free faces can set its gap. The melt's height is fixed by an assumed volume for each oxide, which the added thickness mostly repeats.", "note": "This is one small glass. Its step scatters from glass to glass by 0.6 to 1.2 V, depending on the layer, so only the mean of many is a prediction. A state's shares are as the DFT code divides it among the atoms, and another division would give other shares.", "zero_of_the_shifts": "The blank only adds HfO₂ to HfO₂, which should shift nothing, yet its vacuum step lies 0.26 ± 0.05 V from that of the stack with no layer, for an unknown cause. So the zero of these shifts is unsure by about that much, and those from the blank were mostly more negative than the measured ones. This layer's mean shift is negative from the blank and positive from the stack with no layer, so the calculation doesn't show which way it moves a threshold.", "threshold_shift_of_all_cells_V": {"mean": -0.203, "standard_error": 0.084, "cells": 128, "mean_from_the_stack_with_no_layer": 0.062}, "r2SCAN": {"vacuum_step_hafnia_less_silica_eV": -1.102, "slab_gap_eV": 3.365, "highest_filled_state_shares": {"O": 0.95, "Si": 0.01, "Hf": 0.04, "Mg": 0.0, "Ti": 0.0}, "lowest_empty_state_shares": {"O": 0.22, "Si": 0.01, "Hf": 0.04, "Mg": 0.0, "Ti": 0.73}, "threshold_shift_V": -0.447, "largest_force_left_eV_per_angstrom": 0.118, "dopants": {"Mg": {"effective_coordination_number": 4.13, "oxygen_bond_angstrom": 2.055, "share_of_its_oxygens_on_Si": 0.61, "share_of_its_oxygens_on_Hf": 0.5}, "Ti": {"effective_coordination_number": 4.3, "oxygen_bond_angstrom": 1.858, "share_of_its_oxygens_on_Si": 0.43, "share_of_its_oxygens_on_Hf": 0.29}}, "Si_O_Si_bridges": 41, "oxygens_on_one_Si": 14, "O_O_bonds": 0}, "structure_from_the_learned_potentials": {"cell_angstrom": [10.5, 10.5, 29.0], "elements": "O O Si O O O O O O O Si O O O Si Si O O Si Si O O Si Si O O Si O Si Si O Si Si Si Si Si O Si Si O Si O Si O O O O O Si O O O O O O Si O O O O O O O Si O O Si O O O O O Hf O O Hf O O O O O Hf Hf Hf O Hf O O O O Hf O O O Hf O O Hf Hf O O O O O O O Hf O O O Hf Hf Hf O O O O O O O O Hf O O O Hf Hf Hf O Hf O Hf O O Hf O O O O Hf Hf Hf O O O Mg Mg O O Ti O Mg Ti Ti O O O Mg O O O O O Ti", "tags": "01011101001011010000100101111100011100000000010100001111011111011111100021121221221111222221221111221121121221112112212122112112122221121122122111111111111111111111", "positions_angstrom": [[8.918, 8.432, 8.605], [3.304, 0.745, 12.021], [9.775, 1.052, 7.371], [8.039, 10.164, 10.353], [8.893, 5.842, 14.114], [5.75, 0.404, 11.27], [4.837, 8.443, 8.203], [1.798, 9.388, 15.759], [6.283, 1.078, 8.819], [0.777, 1.049, 6.784], [8.062, 9.71, 15.2], [5.702, 6.305, 5.775], [0.289, 9.832, 10.466], [4.965, 6.806, 10.21], [7.134, 6.383, 6.647], [2.55, 0.476, 13.42], [3.78, 4.45, 5.52], [2.109, 9.531, 5.659], [1.842, 8.138, 6.501], [5.511, 2.351, 8.173], [2.88, 7.525, 14.144], [2.535, 3.349, 7.474], [4.111, 5.93, 6.17], [7.831, 3.868, 10.622], [6.579, 3.515, 7.95], [1.68, 9.585, 13.182], [0.549, 1.013, 10.171], [4.052, 5.133, 11.895], [1.637, 8.497, 14.458], [9.228, 9.084, 10.11], [4.159, 5.885, 7.794], [8.142, 3.76, 7.673], [2.794, 3.078, 9.043], [0.812, 2.761, 12.777], [2.468, 5.087, 11.371], [8.815, 4.286, 13.63], [8.94, 2.442, 7.072], [2.239, 0.499, 6.357], [9.228, 8.556, 7.014], [8.087, 7.658, 6.245], [5.133, 6.892, 8.638], [8.111, 5.044, 6.648], [3.501, 2.99, 6.209], [4.367, 2.756, 9.242], [4.866, 2.257, 6.699], [0.209, 1.845, 11.529], [2.849, 6.98, 5.852], [6.434, 4.702, 10.668], [3.508, 9.333, 8.532], [3.264, 0.193, 7.638], [6.653, 6.576, 8.189], [2.259, 8.384, 8.07], [0.091, 3.422, 18.475], [8.557, 4.35, 11.99], [1.83, 3.904, 12.31], [4.34, 10.127, 11.44], [0.204, 7.961, 6.557], [2.426, 4.398, 9.877], [7.556, 2.27, 10.762], [6.148, 6.674, 12.55], [4.658, 9.056, 12.608], [1.586, 1.709, 13.753], [8.663, 4.085, 9.184], [6.955, 0.851, 10.287], [3.588, 9.622, 10.107], [9.29, 7.964, 11.277], [5.45, 5.785, 11.381], [1.871, 1.768, 9.558], [7.812, 3.382, 14.566], [9.102, 10.183, 6.762], [2.8, 1.732, 5.426], [9.939, 0.973, 8.991], [10.372, 7.909, 23.147], [5.18, 5.742, 20.008], [8.434, 2.607, 19.797], [6.872, 2.662, 23.149], [3.687, 8.664, 17.729], [1.625, 3.955, 23.521], [3.372, 1.186, 21.76], [3.129, 3.551, 18.642], [10.37, 9.161, 21.563], [3.372, 2.66, 23.147], [6.848, 1.361, 19.165], [1.728, 9.513, 17.699], [8.671, 0.22, 19.811], [6.995, 7.073, 19.703], [8.622, 1.516, 23.574], [3.372, 6.437, 21.762], [6.873, 6.436, 21.761], [8.62, 9.205, 23.521], [8.622, 5.324, 22.048], [1.754, 6.491, 11.439], [10.373, 6.439, 21.758], [1.621, 1.514, 23.572], [5.726, 8.52, 17.298], [5.728, 4.116, 16.569], [10.47, 8.152, 17.391], [10.253, 1.636, 19.606], [3.372, 7.91, 23.148], [5.122, 1.514, 23.573], [5.26, 1.463, 16.901], [3.111, 3.272, 15.982], [10.371, 1.188, 21.761], [7.654, 2.479, 17.415], [4.734, 5.785, 14.621], [5.122, 6.764, 23.573], [4.909, 4.642, 18.362], [6.871, 9.16, 21.565], [10.371, 3.911, 21.567], [6.892, 10.088, 18.025], [9.906, 6.696, 15.968], [8.947, 9.535, 17.898], [6.873, 7.909, 23.148], [6.278, 6.654, 17.831], [5.48, 2.931, 19.274], [5.118, 3.955, 23.522], [8.618, 3.956, 23.523], [5.37, 8.297, 19.514], [6.872, 1.187, 21.761], [1.381, 5.853, 19.817], [8.624, 6.764, 23.574], [5.122, 0.074, 22.048], [8.684, 8.037, 19.33], [1.682, 1.204, 20.096], [3.372, 3.91, 21.563], [3.545, 1.768, 19.534], [8.676, 4.09, 18.377], [1.621, 0.075, 22.046], [8.789, 5.439, 16.977], [5.122, 5.325, 22.049], [5.121, 9.204, 23.522], [8.62, 0.075, 22.048], [6.872, 3.909, 21.565], [7.782, 8.463, 16.327], [3.535, 7.507, 19.49], [1.62, 9.205, 23.519], [0.969, 5.671, 16.484], [8.308, 5.416, 19.852], [3.372, 9.159, 21.564], [10.372, 2.66, 23.149], [1.656, 4.862, 18.142], [1.621, 5.325, 22.049], [1.621, 6.764, 23.573], [5.072, 0.527, 19.936], [3.403, 6.019, 18.062], [0.733, 8.039, 11.83], [0.069, 7.531, 19.908], [5.288, 8.504, 15.243], [10.2, 3.441, 13.705], [4.551, 4.095, 15.176], [2.851, 0.85, 17.731], [5.601, 10.138, 14.028], [6.797, 2.348, 15.707], [4.672, 7.419, 13.91], [0.243, 7.726, 14.273], [5.268, 2.598, 14.519], [1.769, 8.492, 19.458], [8.115, 7.348, 12.862], [9.306, 10.345, 15.972], [0.124, 0.241, 18.204], [7.795, 9.062, 13.76], [6.977, 0.514, 15.127], [3.692, 0.391, 14.594], [3.695, 1.509, 16.172]]}, "structure_after_r2SCAN": {"cell_angstrom": [10.5, 10.5, 29.0], "elements": "O O Si O O O O O O O Si O O O Si Si O O Si Si O O Si Si O O Si O Si Si O Si Si Si Si Si O Si Si O Si O Si O O O O O Si O O O O O O Si O O O O O O O Si O O Si O O O O O Hf O O Hf O O O O O Hf Hf Hf O Hf O O O O Hf O O O Hf O O Hf Hf O O O O O O O Hf O O O Hf Hf Hf O O O O O O O O Hf O O O Hf Hf Hf O Hf O Hf O O Hf O O O O Hf Hf Hf O O O Mg Mg O O Ti O Mg Ti Ti O O O Mg O O O O O Ti", "tags": "01011101001011010000100101111100011100000000010100001111011111011111100021121221221111222221221111221121121221112112212122112112122221121122122111111111111111111111", "positions_angstrom": [[8.918, 8.432, 8.605], [3.281, 0.718, 11.989], [9.775, 1.052, 7.371], [8.029, 10.139, 10.344], [8.877, 5.76, 14.03], [5.732, 0.396, 11.252], [4.837, 8.443, 8.203], [1.853, 9.189, 15.641], [6.283, 1.078, 8.819], [0.777, 1.049, 6.784], [8.083, 9.559, 15.055], [5.702, 6.305, 5.775], [0.277, 9.814, 10.448], [4.946, 6.763, 10.2], [7.134, 6.383, 6.647], [2.518, 0.372, 13.363], [3.78, 4.45, 5.52], [2.109, 9.531, 5.659], [1.842, 8.138, 6.501], [5.511, 2.351, 8.173], [2.916, 7.358, 13.993], [2.535, 3.349, 7.474], [4.111, 5.93, 6.17], [7.823, 3.827, 10.59], [6.579, 3.515, 7.95], [1.706, 9.464, 13.082], [0.56, 0.989, 10.155], [4.05, 5.084, 11.892], [1.693, 8.339, 14.321], [9.233, 9.073, 10.107], [4.159, 5.885, 7.794], [8.142, 3.76, 7.673], [2.794, 3.078, 9.043], [0.834, 2.675, 12.771], [2.458, 4.997, 11.398], [8.826, 4.209, 13.543], [8.94, 2.442, 7.072], [2.239, 0.499, 6.357], [9.228, 8.556, 7.014], [8.087, 7.658, 6.245], [5.133, 6.892, 8.638], [8.111, 5.044, 6.648], [3.501, 2.99, 6.209], [4.367, 2.756, 9.242], [4.866, 2.257, 6.699], [0.206, 1.812, 11.511], [2.849, 6.98, 5.852], [6.403, 4.62, 10.629], [3.508, 9.333, 8.532], [3.264, 0.193, 7.638], [6.653, 6.576, 8.189], [2.259, 8.384, 8.07], [0.207, 3.083, 18.212], [8.584, 4.334, 11.916], [1.933, 3.756, 12.332], [4.331, 10.105, 11.42], [0.204, 7.961, 6.557], [2.411, 4.381, 9.88], [7.575, 2.232, 10.756], [6.166, 6.589, 12.486], [4.655, 8.996, 12.54], [1.521, 1.566, 13.75], [8.663, 4.085, 9.184], [6.95, 0.826, 10.283], [3.568, 9.612, 10.095], [9.269, 7.915, 11.232], [5.439, 5.712, 11.333], [1.88, 1.756, 9.547], [7.826, 3.267, 14.407], [9.102, 10.183, 6.762], [2.8, 1.732, 5.426], [9.939, 0.973, 8.991], [10.468, 7.43, 22.904], [5.264, 5.386, 19.789], [8.552, 2.294, 19.567], [6.968, 2.182, 22.907], [3.75, 8.358, 17.58], [1.721, 3.475, 23.278], [3.468, 0.706, 21.517], [3.231, 3.226, 18.419], [10.467, 8.681, 21.321], [3.468, 2.18, 22.905], [6.933, 1.085, 18.998], [1.82, 9.236, 17.579], [8.77, -0.111, 19.61], [7.084, 6.72, 19.51], [8.718, 1.036, 23.331], [3.468, 5.957, 21.519], [6.969, 5.956, 21.518], [8.717, 8.725, 23.279], [8.719, 4.844, 21.806], [1.683, 6.359, 11.478], [10.469, 5.959, 21.515], [1.717, 1.034, 23.329], [5.812, 8.256, 17.157], [5.761, 3.874, 16.3], [10.551, 7.89, 17.229], [10.364, 1.336, 19.419], [3.468, 7.431, 22.906], [5.218, 1.034, 23.33], [5.239, 1.309, 16.639], [3.118, 3.17, 15.814], [10.468, 0.708, 21.518], [7.658, 2.264, 17.214], [4.813, 5.687, 14.578], [5.219, 6.284, 23.331], [4.989, 4.336, 18.123], [6.967, 8.68, 21.322], [10.467, 3.432, 21.324], [6.948, 9.866, 17.842], [10.006, 6.472, 15.794], [9.022, 9.269, 17.719], [6.97, 7.429, 22.906], [6.372, 6.358, 17.63], [5.562, 2.63, 19.063], [5.214, 3.475, 23.279], [8.715, 3.476, 23.281], [5.46, 7.967, 19.322], [6.968, 0.707, 21.519], [1.456, 5.43, 19.548], [8.721, 6.284, 23.331], [5.218, -0.406, 21.806], [8.734, 7.709, 19.092], [1.778, 0.888, 19.917], [3.468, 3.431, 21.321], [3.643, 1.501, 19.411], [8.796, 3.763, 18.13], [1.717, -0.405, 21.803], [8.942, 5.183, 16.812], [5.218, 4.845, 21.806], [5.218, 8.725, 23.279], [8.717, -0.404, 21.806], [6.968, 3.43, 21.323], [7.816, 8.264, 16.145], [3.615, 7.167, 19.279], [1.716, 8.725, 23.277], [1.086, 5.455, 16.227], [8.428, 5.06, 19.631], [3.468, 8.679, 21.322], [10.468, 2.18, 22.907], [1.761, 4.511, 17.832], [1.717, 4.845, 21.806], [1.717, 6.284, 23.331], [5.158, 0.218, 19.725], [3.492, 5.698, 17.834], [0.649, 7.891, 11.874], [0.13, 7.102, 19.631], [5.297, 8.401, 15.141], [10.24, 3.428, 13.66], [4.546, 3.93, 14.92], [2.923, 0.573, 17.618], [5.606, 10.039, 13.961], [6.778, 2.221, 15.512], [4.713, 7.293, 13.825], [0.293, 7.583, 14.087], [5.303, 2.497, 14.204], [1.828, 8.129, 19.288], [8.095, 7.241, 12.769], [9.365, 10.127, 15.811], [0.211, -0.041, 18.019], [7.771, 8.956, 13.61], [7.023, 0.382, 15.01], [3.673, 0.274, 14.513], [3.623, 1.36, 16.081]]}, "run_times": ["melt and quench of 2 cells with the learned potential PET-MAD, 64 runs (164 atoms): 3,174 to 5,339 s each on 4 vCPUs (AMD EPYC, Intel Xeon).", "r²SCAN relaxation, 128 runs (164 atoms): 105 to 850 s each on 16 vCPUs (AMD EPYC, Intel Xeon).", "HSE06 single point, 4 runs (164 atoms): 424 to 1,184 s each on 16 vCPUs (AMD EPYC, Intel Xeon)."]}